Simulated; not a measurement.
{"formula": "Ag2ZnSnS4", "space_group": "I-4", "property": "orbital make-up of the electronic states", "method": {"name": "r²SCAN, with Löwdin's projections of the states", "program": "our DFT code", "known_error": "In our tests on 61 crystals, our DFT code and VASP agreed within 0.05 eV on a centre and 1 point on a share nine times in ten, but another choice of orbitals often changes a share by 10 to 60% of itself, and typically moves a centre by 0.1 eV, or by 0.3 for an early metal's d and 0.7 for a metal's p."}, "notes": ["Our DFT code projects the states on free atoms' orbitals, made orthogonal by Löwdin's method, and our own script averages over energy, so counts and shares are approximate.", "A shell's centre is the mean energy of the middle 80% of its filled states, over all its element's atoms, and its marks are the means around their 10% and 90% points. Its count includes its share of the bonds, so a formally empty shell has one too.", "In our tests against measurement (in arXiv:1505.05245 and arXiv:2007.11150), r²SCAN put the d states of Zn and Cd 1.6 to 3.2 eV too high.", "Energies are from the valence-band top, and states are counted down to −12 eV, or −17 for Zn 3d, Sn 5s, Sn 5p and S 3p. A shell may have gaps between its marks, so its centre is a mean and needn't be a level. Weight in a distant band can pull a mark far out, and the centre too.", "The shares of the highest filled and the lowest empty state are means over any states that are degenerate with them. Those within 0.3 eV can differ, since a flatter band nearby can outweigh that state.", "These states are calculated without spin–orbit coupling, which would split Sn 5p.", "The remaining notes are on the crystal's structure and ground state.", "r²SCAN puts Cu's and Ag's filled d levels too high, so such a compound's gap is typically 0.6 to 1.1 eV too narrow, and can close."], "caution": "Some of these results are doubtful; see the notes after them.", "values": {"filled_shells": {"Ag 4d": {"electrons_per_atom": 9.8, "centre_eV": -2.96, "lower_mark_eV": -4.2, "upper_mark_eV": -1.1}, "Zn 3d": {"electrons_per_atom": 10.0, "centre_eV": -6.65, "lower_mark_eV": -6.9, "upper_mark_eV": -5.8}, "Sn 5s": {"electrons_per_atom": 1.2, "centre_eV": -8.84, "lower_mark_eV": -13.9, "upper_mark_eV": -5.1}, "Sn 5p": {"electrons_per_atom": 1.9, "centre_eV": null, "lower_mark_eV": null, "upper_mark_eV": -2.0}, "S 3p": {"electrons_per_atom": 4.9, "centre_eV": -3.07, "lower_mark_eV": -5.7, "upper_mark_eV": -0.7}}, "shares_within_0.3_eV_of_the_valence_band_top_percent": {"S 3p": 66, "Ag 4d": 29, "Zn 3d": 1, "Sn 5p": 1, "the rest": 3}, "shares_within_0.3_eV_of_the_conduction_band_bottom_percent": {"S 3p": 25, "Sn 5s": 18, "Ag 4d": 2, "the rest": 55}, "shares_of_the_highest_filled_state_percent": {"S 3p": 69, "Ag 4d": 27, "Zn 3d": 1, "the rest": 2}, "shares_of_the_lowest_empty_state_percent": {"Sn 5s": 19, "S 3p": 16, "Ag 4d": 1, "the rest": 65}}, "structure": {"cell": {"a": 5.818, "c": 10.861}, "sites": [["Ag", "2a", 0, 0, 0], ["Ag", "2c", 0, 0.5, 0.25], ["Zn", "2b", 0, 0, 0.5], ["Sn", "2d", 0, 0.5, 0.75], ["S", "8g", 0.2238, 0.2448, 0.6213]], "relaxed_in": "r²SCAN", "starting_structure": "a calculated one from the Alexandria database"}, "ground_state": {"method": "r²SCAN", "program": "our DFT code", "energy_above_hull_meV_per_atom": 0, "magnetic_order": "none"}, "notes_on_the_results": {"notes": ["Part of Sn 5p lies far down, among the s bands, which pull its lower mark down to −13.1 eV, and can pull its centre too, which comes out at −6.19 eV, so neither is given as a value.", "The rest of the states lies in shells that aren't named, such as most elements' outer s, or in no orbital, as between the atoms. At the conduction-band bottom it is so large that the named shells are a poor description. Most metals' empty p shells aren't projected on, so their neighbours' counts and shares take in part of that weight."]}, "run_times": {"this_property": ["Our DFT code, r²SCAN single point with density of states (8 atoms, 6×6×6 k-mesh, 11×11×11 k-mesh for the density of states): 20 s on 16 vCPUs (AMD EPYC)."]}}